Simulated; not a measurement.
{"step": "AlH(N(CH3)2)* → AlH* + N(CH3)2*", "face": "Al₃Sc(111)", "about": "Part of a network of reactions for the thermal atomic layer deposition of Al3Sc on itself. The slab was cut from the crystal at rev-vdW-DF2's lattice (a = 4.094 Å), and is 7.3 Å thick, with its lowest 50% of atoms held and Al and Sc outermost. In rev-vdW-DF2 it had the lowest surface energy of 9 endings of 5 low-index faces that aren't polar, each in its smallest cell, at chemical potentials midway between those of the film's equilibria with its two neighbouring solids. In rev-vdW-DF2's tests of this slab with Cl, CO and an adatom, a finer k-mesh than the energies' moved an energy of adsorption by up to 0.03 eV (2.3%), a wider cell (where the site was the same) by 0.04 eV (2.8%), and more held layers by 0.11 eV (7.6%), where the percentages are of those energies' mean size.", "method": "Plane-wave PAW DFT in our DFT code. rev-vdW-DF2 made the structures and vibrations, from starts that learned potentials proposed, and r²SCAN+rVV10, optB88-vdW and RPBE are single points on those structures. optB88-vdW is close kin to rev-vdW-DF2, so their agreement shows little, and RPBE has no dispersion, so it binds large fragments too weakly. A star marks what is adsorbed. Each fragment is alone in its cell on a clean face, where a film that grows is crowded and rough. Energies are electronic, with no zero-point energy unless they say so. The slab is Al48Sc16, with its lowest 32 atoms held, in a cell of 1.16 nm² by 25 Å, with a dipole correction. Its k-mesh is 2×2 shifted for structures and 3×3 shifted for energies, which are extrapolated from a Gaussian smearing of 0.2 eV. Each energy had a search for lower electronic states. rev-vdW-DF2's also tested for a magnet, and the other methods have spin only where it found one. Wavenumbers are with the slab held still, so by the reduced mass the stretch of a bond to one of its atoms is too low, by up to about half where that atom is much the lighter. Reactants and products are each at their lowest found, and apart, from runs that aren't among those timed here. Atoms count as bonded within 1.22 times the sum of their covalent radii plus 0.1 Å, and hollows of different stacking aren't told apart.", "search": "The learned potential PET-MAD began 54 scans and 120 guesses with the bonds half made, and refined the lowest, which it also tried at 72 other places. Another learned potential climbed from 32 copies of the lowest tops. DFT tried 2 of the lowest paths, and a lower one may exist. Moves between sites and conformers are taken to be faster than the step. One calculator jumped between all these structures, which is the likely cause of any warning on its trajectory's energy. This is a second and harder search, whose top is given in place of the first one's.", "known_errors": ["Against 15 barriers of small molecules on Ru, Rh, Ir and NiAl, derived from measurements (three are those of functionals that match molecular beams, one of them RPBE), the mean absolute error was 0.41 eV (46% of the mean size) in rev-vdW-DF2, 0.50 (55%) in r²SCAN+rVV10, 0.35 (39%) in optB88-vdW and 0.16 (18%) in RPBE. On average rev-vdW-DF2 put the 7 from the gas 0.56 eV (77%) too low, the 5 splittings on the surface 0.29 eV (31%) too low and the 3 recombinations 0.28 eV (22%) too high. In rev-vdW-DF2, 29 differences between them of over 0.2 eV (0.87 on average) were 58% off, and 86% had the right sign. So rev-vdW-DF2 missed our pass mark (0.2 eV and 25%, with differences under 50% off and 85% right in sign). RPBE met it. Trends between faces are barely tested. No measured case had a halogen, a precursor or a large ligand, or was on Mo or a silicide.", "In all 26 whole reactions that were checked against tabulated enthalpies (of metal halides, carbonyls and RuO₄), all four methods put the way from the gaseous precursor to the film too far uphill, by a mean 1.6 to 1.9 eV a molecule (47% to 57% of the mean size). Their spread doesn't show this error, and how it's shared among the steps is unknown.", "A random 162 steps were searched again on PET-MAD alone, about three times as hard and from another seed. In rev-vdW-DF2 its top was over 0.1 eV lower (about 14% of a typical barrier) in 24, and that much higher in 11. Only 10 of the lower ones were converged saddles that lead to the products, and those were at most 0.5 eV lower.", "As a test of the program alone, VASP made r²SCAN+rVV10 single points on the same structures for 1099 steps of smaller fragments without spin. Its barriers differed from our DFT code's by a mean 0.004 eV (0.6% of their mean size), and by at most 0.03."], "outcome": "The top is a saddle that was converged on DFT's forces, with a negative curvature along its mode. DFT relaxations from its two sides gave the structures before and after it. Those could stop at 0.05 eV/Å, so either may be a shelf and no true minimum.", "reaction_energy_eV": {"rev-vdW-DF2": 0.35, "r²SCAN+rVV10": 0.3, "optB88-vdW": 0.37, "RPBE": 0.37, "range": "0.07 eV, 20% of their mean size (0.07 eV without RPBE)", "signs": "agree"}, "in_rev-vdW-DF2": {"apart": {"AlH(N(CH3)2)*": "Al to 2 Al and 1 Sc; N to 1 Sc", "AlH*": "Al to 3 Al", "N(CH3)2*": "N to 1 Al and 1 Sc"}, "along_the_path": {"before": {"eV_against_the_top_on_the_structures_mesh": -0.81, "parting_Al1–N6_Å": 1.98, "bonded": "Al to 3 Al and 1 Sc; N to 1 Al"}, "top": {"eV_against_the_top_on_the_structures_mesh": 0.0, "parting_Al1–N6_Å": 2.9, "bonded": "Al to 3 Al and 1 Sc; C to 1 Sc; H to 1 Sc; N to 1 Al and 1 Sc"}, "after": {"eV_against_the_top_on_the_structures_mesh": -0.16, "parting_Al1–N6_Å": 3.83, "bonded": "Al to 2 Al and 1 Sc; C to 1 Sc; H to 1 Sc; N to 1 Al and 1 Sc"}}, "at_the_top": {"bonds_to_the_slab_Å": {"Al1–Al(s)": [2.51, 2.58, 2.85], "Al1–Sc(s)": [3.2], "C2–Sc(s)": [2.54], "H4–Sc(s)": [2.25], "N6–Al(s)": [1.98], "N6–Sc(s)": [2.62]}, "own_bonds_Å": {"C2–N6": 1.45, "N6–C7": 1.47, "Al1–H11": 1.6}, "bader_charge_e": "not given, as its basins were doubtful", "work_function_eV": {"clean": 4.43, "with_it": 4.05}, "d_band_centre_of_the_bonded_atoms_when_clean_eV": 1.95, "largest_move_of_a_slab_atom_Å": 0.28, "wavenumbers_cm-1": "137i 90 101 131 169 188 215 241 255 281 330 376 452 484 892 1024 1061 1089 1104 1189 1359 1393 1407 1419 1433 1476 1821 2725 2782 2870 2916 2922 2962"}}, "run_times": ["a search for a fragment's poses with the learned potential PET-MAD (75 atoms): 1,395 s on 16 vCPUs (Intel Xeon 6975P-C).", "a search for a step's saddles with the learned potential PET-MAD (75 atoms): 2,257 s on 16 vCPUs (Intel Xeon 6975P-C).", "rev-vdW-DF2 search for a saddle and its ends in our DFT code, with the learned potential PET-MAD choosing the steps, 2 runs (75 atoms): 132 to 1,839 s each on 16 vCPUs (Intel Xeon 6975P-C, Intel Xeon Platinum 8375C).", "rev-vdW-DF2 relaxation of a slab in our DFT code (64 atoms): 17 s on 16 vCPUs (AMD EPYC).", "rev-vdW-DF2 single point on a slab in our DFT code, with a search for lower electronic states, 3 runs (64 to 75 atoms): 14 to 298 s each on 16 vCPUs (AMD EPYC, Intel Xeon Platinum 8488C).", "r²SCAN+rVV10 single point on a slab in our DFT code, with a search for lower electronic states, 2 runs (64 to 75 atoms): 59 to 165 s each on 16 vCPUs (AMD EPYC, AMD EPYC 9755).", "optB88-vdW single point on a slab in our DFT code, with a search for lower electronic states, 2 runs (64 to 75 atoms): 23 to 34 s each on 16 vCPUs (AMD EPYC, Intel Xeon 6975P-C).", "RPBE single point on a slab in our DFT code, with a search for lower electronic states, 2 runs (64 to 75 atoms): 12 to 24 s each on 16 vCPUs (AMD EPYC, Intel Xeon 6975P-C).", "searches for saddles and their ends with a learned potential, and not DFT (75 atoms): 36 s on one shared H100.", "rev-vdW-DF2 force constants of an adsorbate by finite differences in our DFT code, 2 runs (75 atoms): 374 to 509 s each on 16 vCPUs (Intel Xeon 6975P-C)."]}